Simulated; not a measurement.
{"formula": "AgCoSe2", "space_group": "R3m", "property": "effective masses", "method": {"name": "r²SCAN without spin–orbit coupling or phonons, as the bare bands' conductivity masses, averaged over each edge's carriers at 300 K", "program": "The DFT code and BoltzTraP2 26.3.1", "known_error": "We have no test on the edges of a gap that may lie between d levels, whose masses depend strongly on the functional."}, "notes": ["A carrier's mass is the harmonic mean over directions.", "The distance to the next band is the least at one k-point, among the states within 0.1 eV of the edge.", "Spin–orbit coupling splits a degenerate valence top, and can make the holes' density-of-states mass lighter.", "Coordinates of k are in the reciprocal axes of the conventional cell.", "The remaining notes are on the crystal's structure and ground state.", "r²SCAN puts Cu's and Ag's filled d levels too high, so such a compound's gap is typically 0.6 to 1.1 eV too narrow, and can close."], "caution": "Some of these results are doubtful; see the notes after them.", "structure": {"cell": {"a": 3.56, "c": 20.753}, "sites": [["Ag", "3a", 0, 0, 0], ["Co", "3a", 0, 0, 0.1534], ["Se", "3a", 0, 0, 0.426], ["Se", "3a", 0, 0, 0.8777]], "relaxed_in": "r²SCAN", "starting_structure": "a calculated one from the Alexandria database"}, "values": {"electron_mass_mₑ": 0.35, "electron_masses_by_direction_mₑ": {"in the ab plane": 0.35, "along c": 0.33}, "electron_density_of_states_mass_mₑ": 1.2, "effective_density_of_conduction_states_at_300_K_per_cm3": 3.3e+19, "conduction_bottom_at": "near k = (0.3, 0, 0.85)", "distance_to_the_next_conduction_band_eV": 1.41, "hole_mass_mₑ": 1.4, "hole_masses_by_direction_mₑ": {"in the ab plane": 1.4, "along c": 1.3}, "hole_density_of_states_mass_mₑ": 2.3, "effective_density_of_valence_states_at_300_K_per_cm3": 8.5e+19, "valence_top_at": "Γ", "distance_to_the_next_valence_band_eV": 0.0}, "ground_state": {"method": "r²SCAN", "program": "dft", "energy_above_hull_meV_per_atom": 36, "magnetic_order": "none"}, "notes_on_the_results": {"notes": ["Two bands meet at the valence top, to within 5 meV.", "The gap of these bands, 0.24 eV, is well under HSE06's with spin–orbit coupling, 0.57, but HSE06 can overstate the gaps of such compounds, so either may be the nearer."]}, "run_times": {"this_property": ["r²SCAN single point with band energies, 7 runs (4 atoms, 338 k-points): from 18 s (bands at 1 k-point) to 52 s (bands at 320 k-points) on 4 vCPUs (Intel Xeon), summing to 4.0 min.", "BoltzTraP2, band interpolation and Boltzmann transport (4 atoms, 3 bands, 669 irreducible k-points): 58 s on 4 vCPUs (AMD EPYC).", "Together these used 20 vCPU-minutes."]}}